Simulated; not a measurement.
{"property": "binding energies and charge levels of a defect pair", "host": "silicon", "formula": "Si", "space_group": "Fd-3m", "defect": "C on a site of Si next to C on a site of Si", "symbol": "C_Si–C_Si", "method": "The defects' values and the gaps are calculated by DFT, and not measured. The main ones are the hybrid HSE06's, with r²SCAN's beside them where those were obtained. The program is the DFT code (and for some runs version 0.2.0), a plane-wave PAW code, at 420 eV, with one mean-value k-point in each supercell. In every functional the cell is held at r²SCAN's lattice, and the host's sites and the distances between them are r²SCAN's. At each charge r²SCAN relaxed many starts in the small cell (sites, bonds made or broken, spins and random moves), and the best of those in the main cell. HSE06 then relaxed the best few at the charges that might be stable, with further starts where a carrier might settle on one atom. In the main cell the lowest states' energies add r²SCAN's change from that k-point to a 2×2×2 mesh. Charged cells have Kumagai and Oba's correction (Phys. Rev. B 89, 195205), by our own code, with the static permittivity. Band edges are the perfect crystal's in the same functional, a hybrid's from a coarse mesh plus r²SCAN's change to a fine one, and they aren't shifted to the measured gap. As a check of the size, r²SCAN's lowest structures were relaxed again in the large cell. There is no spin–orbit coupling, dispersion term or vibrational energy. Each run's spin is collinear and fixed. Open shells with no net spin were tried only on dangling bonds in a covalent crystal, or where some moments had turned over by themselves. Holes on separate anions were mostly tried only with parallel spins, so their net spin is undecided.", "known_error": "Against 60 measured levels of pairs, most of them in Si and none a deep one in an oxide, this method's HSE06 missed by 0.09 eV on average and by at most 0.42, so close levels or spins may be in the wrong order, and 14 of the 60 came out metastable or at or beyond a band's edge. Against 18 measured binding energies HSE06 missed by 0.21 eV on average and by at most 0.74, nearly always binding too strongly. Other functionals' values weren't checked against measurements. Levels in wide-gap oxides and nitrides are probably less sure, since they move with the share of exact exchange. The large cell moved about 95% of r²SCAN's levels and bindings by 0.09 eV or less, though it tends to move a layered host's further. Searching 61 defects again, with three times the random moves, found a lower state in HSE06 for 5 of them, by 0.2 to 0.5 eV, and at 7 of 183 stable charges.", "definitions": "The two parts are nearest neighbours of their kinds of site, and an interstitial lies beside its partner or on an atom beside it. A binding energy is the separate parts' energy less the pair's, so it's positive where they attract. At a fixed charge the parts share it in the cheapest way that their counted states allow, which may leave a hole (h⁺) or an electron (e⁻) to the crystal. At a given Fermi level each has its own stable charge, and electrons come and go at that level. A neutral defect is the lowest of its neutral state and its charged ones with their carriers given to the crystal, at the band's edge or self-trapped. Each charge has the lowest sites, shape and spin that were found for it, so a level may join states on unlike sites. Levels are thermodynamic. Stable charges, structures and unlabelled values are HSE06's. A level at or just beyond an edge is of a localised state, and may lie inside the real gap, above all where HSE06's is too narrow. Another functional's values are for the same charges, from its own valence band, and may lie outside its own gap. They're left out where no such state was obtained in it, or its lowest isn't counted. A state isn't counted if a carrier has over 30% of its weight spread on the far half of the atoms, so shallow, hydrogen-like levels are missing, and such a donor or acceptor shows as charged across the gap. Nor is one in which the host breaks down at an extreme charge, by joining its anions with more holes than the parts bring or by further atoms leaving their sites, though most that have a milder charge's shape do count, as do most pairs with v_O at +2. Such states weren't searched in full. A state's energy is its cell's less the perfect cell's, with its electrons exchanged at the valence band's top and no reservoir for its atoms. Its nearest atoms are in Å from its middle. An atom's moment is the spin in its share of the cell, which can be a neighbour's dangling bond's. A small v is a vacancy.", "notes_with_values_in_HSE06_unless_they_name_another_method": ["Some of these results are doubtful; see the notes after them."], "band_gap_eV": {"HSE06": 1.14, "r2SCAN": 0.77}, "binding_energies": {"at_fixed_charge": [{"reaction": "C_Si(0) + C_Si(0) → C_Si–C_Si(0)", "binding_eV": {"HSE06": -1.51, "r2SCAN": -1.26, "r2SCAN_in_the_large_cell": -1.25}}, {"reaction": "C_Si(0) + C_Si(0) + e⁻ → C_Si–C_Si(-1)", "binding_eV": {"HSE06": -0.91}}, {"reaction": "C_Si(0) + C_Si(0) + 2 e⁻ → C_Si–C_Si(-2)", "binding_eV": {"HSE06": -0.71}}], "by_fermi_level_in_HSE06": [{"fermi_level": "the valence band's top", "reaction": "C_Si(0) + C_Si(0) → C_Si–C_Si(0)", "binding_eV": {"HSE06": -1.51}}, {"fermi_level": "mid-gap", "reaction": "C_Si(0) + C_Si(0) + e⁻ → C_Si–C_Si(-1)", "binding_eV": {"HSE06": -1.48}}, {"fermi_level": "the conduction band's bottom", "reaction": "C_Si(0) + C_Si(0) + 2 e⁻ → C_Si–C_Si(-2)", "binding_eV": {"HSE06": -0.71}}], "between_neutral_defects_in_HSE06": {"binding_eV": {"HSE06": -1.51}, "with_their_carriers_in_the_crystal": []}}, "stable_charges_in_HSE06": [0, -1, -2], "charge_transition_levels": [{"transition": "(0/-1)", "above_valence_band_eV": {"HSE06": 0.54, "r2SCAN": 0.33, "r2SCAN_in_the_large_cell": 0.33}, "below_conduction_band_in_HSE06_eV": 0.6}, {"transition": "(-1/-2)", "above_valence_band_eV": {"HSE06": 0.94, "r2SCAN": 0.73, "r2SCAN_in_the_large_cell": 0.71}, "below_conduction_band_in_HSE06_eV": 0.2}], "parts_alone": {"C_Si": {"stable_charges_in_HSE06": [0], "charge_transition_levels": []}}, "states": [{"method": "HSE06", "charge": 2, "stable_for_fermi_levels_eV": null, "net_spin_μB": 0, "structure": "One C lies 0.56 Å from a 4-fold site of Si, with 3 Si at 1.90 Å. One C lies 0.56 Å from a 4-fold site of Si, with 3 Si at 1.90 Å. Those two atoms are 3.47 Å apart.", "energy_eV": {"HSE06": 775.842}, "of_which_Kumagai_Oba_correction_eV": 0.175}, {"method": "HSE06, with r²SCAN's change to the finer mesh in its energy", "charge": 0, "stable_for_fermi_levels_eV": [0.0, 0.54], "net_spin_μB": 0, "structure": "One C lies 0.57 Å from a 4-fold site of Si, with 3 Si at 1.91 Å. One C lies 0.58 Å from a 4-fold site of Si, with 3 Si at 1.91 Å. Those two atoms are 3.51 Å apart. Its largest moments, in μB, are 0.58 on C and -0.58 on C. With opposed moments it may be a broken-symmetry stand-in, in which case the true spin state and the gaps to other spins may differ.", "energy_eV": {"HSE06": 775.36}, "of_which_Kumagai_Oba_correction_eV": 0, "nearest_atoms": ["C -1.01 1.01 1.01", "C 1.01 -1.01 -1.01", "Si 1.92 -1.92 0.40", "Si -0.40 -1.92 -1.92", "Si -1.92 1.92 -0.40", "Si 0.40 1.92 1.92", "Si 1.92 0.40 -1.92", "Si -1.92 -0.40 1.92"], "next_state_found": {"method": "HSE06, with r²SCAN's change to the finer mesh in its energy", "higher_by_eV": {"HSE06": 0.01}, "net_spin_μB": 2, "structure": "One C lies 0.59 Å from a 4-fold site of Si, with 3 Si at 1.91 Å. One C lies 0.59 Å from a 4-fold site of Si, with 3 Si at 1.91 Å. Those two atoms are 3.53 Å apart. Its largest moments, in μB, are 0.58 on C and 0.58 on C."}}, {"method": "HSE06, with r²SCAN's change to the finer mesh in its energy", "charge": -1, "stable_for_fermi_levels_eV": [0.54, 0.94], "net_spin_μB": 1, "structure": "One C lies 0.50 Å from a 4-fold site of Si, with 3 Si at 1.89 Å. One C lies 0.50 Å from a 4-fold site of Si, with 3 Si at 1.89 Å. Those two atoms are 3.36 Å apart. Its largest moments, in μB, are 0.38 on C and 0.34 on C.", "energy_eV": {"HSE06": 775.899}, "of_which_Kumagai_Oba_correction_eV": 0.157, "nearest_atoms": ["C 0.97 0.97 -0.97", "C -0.97 -0.97 0.97", "Si 1.90 -0.38 -1.90", "Si 1.90 1.90 0.38", "Si -0.38 1.90 -1.90", "Si -1.90 -1.90 -0.39", "Si -1.90 0.39 1.90", "Si 0.39 -1.90 1.90"]}, {"method": "HSE06, with r²SCAN's change to the finer mesh in its energy", "charge": -2, "stable_for_fermi_levels_eV": [0.94, 1.14], "net_spin_μB": 0, "structure": "One C lies 0.60 Å from a 4-fold site of Si, with 3 Si at 1.85 Å. One C lies 0.60 Å from a 4-fold site of Si, with 3 Si at 1.85 Å. Those two atoms are 3.56 Å apart.", "energy_eV": {"HSE06": 776.841}, "of_which_Kumagai_Oba_correction_eV": 0.513, "nearest_atoms": ["C 1.03 1.03 -1.03", "C -1.03 -1.03 1.03", "Si 0.35 -1.90 1.90", "Si -0.35 1.90 -1.90", "Si -1.90 0.35 1.90", "Si -1.90 -1.90 -0.35", "Si 1.90 -0.35 -1.90", "Si 1.90 1.90 0.35"]}], "search": {"charges_tried": [-4, -3, -2, -1, 0, 1, 2, 3, 4], "r2SCAN_relaxations_in_the_small_cell": 429, "r2SCAN_relaxations_in_the_main_cell": 21, "HSE06_relaxations": 10}, "host_crystal": {"lattice": "relaxed in r²SCAN", "primitive_cell_Å": ["0.0000 2.7221 -2.7221", "-2.7221 -2.7221 0.0000", "0.0000 2.7221 2.7221"], "atoms_Å": ["Si -2.0415 0.6805 -2.0416", "Si -0.6805 2.0416 2.0416"], "static_permittivity_in_r2SCAN_xx_yy_zz": [11.7, 11.7, 11.7], "supercells": {"small": {"atoms": 64, "nearest_image_Å": 10.9}, "main": {"atoms": 216, "nearest_image_Å": 16.3, "matrix": [[-3, -6, -3], [-3, 0, 3], [-3, 0, -3]], "k_point": [0.23, -0.23, -0.25]}, "large": {"atoms": 512, "nearest_image_Å": 21.8}}}, "notes_on_the_results": {"notes_with_values_in_HSE06_unless_they_name_another_method": ["C_Si–C_Si(0) has another spin within 0.1 eV, so its spin is undecided."]}, "run_times": ["search of many r²SCAN relaxations, four at a time, in the small cell, 10 runs (64 atoms): 352 to 1,003 s each on 16 vCPUs (AMD EPYC).", "r²SCAN relaxation, in the main cell, 25 runs: 70 to 2,192 s each on 8 vCPUs (AMD EPYC, Intel Xeon).", "HSE06 band edges, in the primitive cell (2 atoms): 7 s on 32 vCPUs (AMD EPYC).", "r²SCAN band edges, in the primitive cell, 2 runs (2 atoms): 6 to 14 s each on 32 vCPUs (AMD EPYC).", "HSE06 relaxation, in the main cell, 11 runs: 7 to 29 s each on one H100.", "r²SCAN single point, in the main cell on 2×2×2 k-points, 13 runs: 87 to 385 s each on 16 vCPUs (AMD EPYC).", "r²SCAN single point, in the main cell, 5 runs: 66 to 145 s each on 8 vCPUs (AMD EPYC).", "r²SCAN relaxation, in the large cell: 113 s on 32 vCPUs (AMD EPYC).", "r²SCAN relaxation, in the large cell, 3 runs: 9 to 15 s each on one H100."]}